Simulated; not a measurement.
{"formula": "La2Pd4SnSb3", "space_group": "P-4m2", "property": "Mössbauer parameters", "of": {"nucleus": "119Sn"}, "method": {"name": "r²SCAN", "program": "dft", "known_error": "In our tests its isomer shifts missed 27 measured ones by 0.12 mm/s on average, and its splittings were typically a quarter off, and too large for tin(II)."}, "notes": ["The parameters are for atoms at rest. Velocities are for the γ ray of 23.87 keV. The splitting has the sign of eQVzz, for the excited level's tabulated quadrupole moment Q of −132 mb (Stone, IAEA, INDC(NDS)-0833, 2021).", "The isomer shift is against CaSnO₃ or SnO₂, from the density at the nucleus by a straight line that is fitted to the measured shifts of 27 sites. How well it ranks similar crystals hasn't been tested.", "Spin–orbit coupling is left out, which can move the gradients at and beside Sn and Sb. In our tests it moved some heavy elements' by next to nothing, and Bi's in Bi₂Se₃ by over half."], "structure": {"cell": {"a": 4.6, "c": 10.788}, "sites": [["La", "2g", 0, 0.5, 0.2396], ["Pd", "1a", 0, 0, 0], ["Pd", "1b", 0.5, 0.5, 0], ["Pd", "2g", 0, 0.5, 0.6294], ["Sn", "1c", 0.5, 0.5, 0.5], ["Sb", "1d", 0, 0, 0.5], ["Sb", "2g", 0, 0.5, 0.8707]], "relaxed_in": "r²SCAN", "starting_structure": "a calculated one from the Alexandria database"}, "values": {"sites": {"Sn": {"isomer_shift_mm_per_s": 2.03, "quadrupole_splitting_mm_per_s": 1.47, "Vzz_1e21_V_per_m2": -17.7, "asymmetry": 0, "Vzz_axis": "along c"}}}, "ground_state": {"method": "r²SCAN", "program": "dft", "energy_above_hull_meV_per_atom": 6, "magnetic_order": "none"}, "notes_on_the_results": {"notes": ["By Löwdin's projections, Sn's valence shell holds 1.47 s and 2.76 p electrons, of which the p orbital along the axis of Vzz holds 1.10 electrons, and the two across it 0.83 each on average. These counts move charge from anions to cations, so they compare only between sites with like neighbours, and to about 0.03 electron. In our tests such counts followed large changes of a gradient, but not always those of about 10%. In a few test crystals an s electron was worth about +3.6 mm/s of shift, and a p electron −0.4."]}, "run_times": {"this_property": ["r²SCAN single point with electric field gradients (10 atoms, 1,690 k-points): 36 s on 16 vCPUs (AMD EPYC).", "r²SCAN single point with electric field gradients (10 atoms, 784 k-points): 59 s on 4 vCPUs (AMD EPYC).", "r²SCAN single point (10 atoms, 384 k-points): 50 s on 4 vCPUs (AMD EPYC).", "Together these used 17 vCPU-minutes."]}}